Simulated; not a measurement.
{"property": "capture of carriers at a defect's level", "host": "polar orthorhombic HfO₂", "formula": "HfO2", "space_group": "Pca2_1", "defect": "a vacancy of Hf", "symbol": "v_Hf", "level": "(-2/-3)", "method": "Every value is calculated by DFT, and not measured, in our plane-wave PAW DFT code. Each is under its method's name: the screened hybrid HSE06; DD-r²SCAN, which is r²SCAN with a share of 1/ε∞ = 0.212 of unscreened exact exchange; the middle-range hybrid HISS; or plain r²SCAN, whose gap is too narrow. The cell has 144 sites, on r²SCAN's lattice, with one mean-value k-point and smooth cutoffs centred on 510 eV (HSE06 and HISS) and 540 eV (DD-r²SCAN and r²SCAN). Each charge's start came from a search of many sites, shapes and spins in r²SCAN and HSE06, on an earlier build. HSE06 relaxed those starts. To find two states that a downhill path joins, one charge's structure is then given the other charge and relaxed. Each method relaxed both states at those spins, and followed each along the line through the minima, with closed shells kept unpolarised. Lower electronic states were searched for at both minima's structures, and not at the other points. The points take a looser SCF tolerance than the default, which moved a test's energy by under 0.2 meV. Where the carrier leaves its orbital on the defect, the difference of the two curves is extended as a straight line. Levels have Kumagai and Oba's correction (Phys. Rev. B 89, 195205), and count from that method's own band edges. The ions beyond the cell are added, as a second vibration that a point charge displaces, to the relaxation energies, Huang–Rhys factors, light, barriers and cross-sections. Cross-sections follow Alkauskas, Yan and Van de Walle (Phys. Rev. B 90, 075202), on each method's anharmonic curves. All take HSE06's electron–phonon coupling with the bands within 26 meV of the edge, uncorrected for the cell's charge, and a point charge's Sommerfeld factor at HSE06's harmonic mean mass. That analysis is by our own code. There is no spin–orbit coupling, dispersion term, vibrational entropy or narrowing of the gap by vibrations.", "lab_check": {"result": "This kind missed most of the marks that were set before it was compared with measurements. Only its levels passed. The figures are HSE06's, mostly for Si, Ge and GaN, and no gate oxide or silicon nitride was checked.", "levels": "Passed in HSE06 and DD-r²SCAN, and missed in the other two. 55 of 57 were found, and missed by 0.13 eV on average (10% of the gap), and by up to 0.67. DD-r²SCAN's missed by 0.13, HISS's by 0.18 and r²SCAN's by 0.28. Differences within a host missed by 0.14 eV, which is 90% of their mean size, though those over 0.2 eV had the right sign in 93% of pairs. The only three in oxides (Ga₂O₃ and ZnO) were all about 0.4 eV too shallow (34 to 71% of their depth). HSE06's gaps of GaN and AlN are 8% too narrow, and the other hybrids' 5 to 16% too wide. Oxides' gaps may be further off.", "relaxation_energies": "Missed. 20 were too large by 0.17 eV on average (53% of the measured mean), as an offset and not a factor, and the other hybrids' were larger still. In GaN about 0.07 eV of that comes from how the measured ones are defined. Changes within a host were good to 28%, and those over 0.1 eV had the right sign in 96% of pairs. Ten phonon energies were 37% too low, largely as they leave out the ions beyond the cell.", "light": "Missed. All 16 energies were too low, by 0.45 eV on average (17%; DD-r²SCAN's missed by 12% and HISS's by 11%) and by up to 1.3 in ZnO, though changes over 0.2 eV within a host all had the right sign. Ten widths in GaN were within 11% on average, but their order was unreliable.", "cross_sections": "Missed badly. 30 of 44 got a value. The 16 that release under three times their relaxation energy were off by a median factor of 10, and by up to 10⁵. The other 14 were off by a median factor of about 6,000, and by up to 10¹⁰ or more, nearly all too low, as were all 7 at attractive centres.", "barriers": "Missed. The cross-sections' own had a value for only 11, which missed by 0.02 eV on average, or as much as their size. Of the 16 classical barriers on the curves, 8 were under 0.1 eV, and the rest were 0.12 to 2.3 eV. So a high barrier or a small cross-section here doesn't show that the real capture is slow."}, "known_error": "A random sample, of 69 levels of 25 defects, was repeated in HSE06 in a cell about twice as large, at one k-point. In gaps over 2 eV the levels moved by 0.3% of the gap on average, the relaxation energies by 1.5% of their mean and the barriers by 5% of theirs. In narrower gaps those were 1.3%, 7% and 27%, the last mostly in a few cases. Cross-sections typically moved under twofold, but at worst by over 10⁵ (in Ge). By the later, fuller set of those repeats, about one in nine distances between the minima, and one in seven Huang–Rhys factors, moved by 10% or more. Searching 26 crossings in all coordinates changed their barriers by about 20% of their mean, and lowered 5 by over 0.1 eV. In a small cell, VASP's HSE06 repeated 172 sums of the two relaxation energies to 0.3% of their mean in the wider gaps, and to 0.5% in the narrower. In one more it ended in another electronic state, and was 55% higher. A barrier that rests on an extended curve is rough. Searching 61 defects again, with three times the random moves, found a lower state at 7 of their 183 stable charges (4%).", "definitions": "Q is the mass-weighted distance along the straight line from the higher charge's minimum (x = 0) to the lower's (x = 1). A charge's relaxation energy is its energy at the other's structure above its own minimum. Its phonon energy is from the cell's curvature along Q about that minimum, and its Huang–Rhys factor counts the phonons in its relaxation. A barrier on the curves is the least classical energy at which the two states meet, with the carrier at its band's edge. Tunnelling or a crossing off the line can make a real activation energy far lower, and a repulsive centre's field adds to it. Marcus's is (released − λ)²/4λ, for the mean relaxation energy λ, where the two are within twofold. A capture is inverted if it releases more than the final charge's relaxation energy. Light's energies are vertical ones, between the level and that band's edge. They're given where they lie in the gap and both charges keep the carrier on the defect, and don't show that it glows. A width is at half height, for a Gaussian. It takes one vibration along the line for all those in the cell, and so is narrower than they would give wherever soft and stiff ones both take part. A cross-section is for direct capture by many phonons alone, into one final structure, and is the coefficient over √(3kT/m), with the density-of-states mass. It leaves out capture through excited or hydrogen-like states, other vibrations, Auger capture and light, so a real one can be far larger. The carrier is taken to be in its band, though many oxides trap holes by themselves. A host's atom between the sites, with an empty site beside it, has sometimes just swung aside by about 1 Å, with its bonds whole. A small v is a vacancy.", "notes_with_values_in_HSE06_unless_they_name_another_method": ["Some of these results are doubtful; see the notes after them."], "band_gap_eV": {"HSE06": 6.09, "DD-r²SCAN": 6.88, "HISS": 6.97, "r²SCAN": 4.94}, "level_above_valence_band_eV": {"HSE06": 2.19, "DD-r²SCAN": 2.31, "HISS": 2.68, "r²SCAN": 1.18}, "distance_between_the_minima_u½Å": {"HSE06": 5.78, "DD-r²SCAN": 5.76, "HISS": 5.71, "r²SCAN": 5.75}, "longest_move_of_an_atom_Å": {"HSE06": 1.05, "DD-r²SCAN": 1.04, "HISS": 1.05, "r²SCAN": 1.02}, "part_of_each_relaxation_energy_from_ions_beyond_the_cell_eV": 0.29, "states": [{"charge": -2, "net_spin_μB": 0, "structure_in_HSE06": "A 7-fold site of Hf is empty. Of the host's other atoms, these have drawn together: O–O from 2.72 to 1.45 Å. Of the host's other atoms, these have drawn apart: Hf–O from 2.14 to 3.21 Å.", "relaxation_is_a_rough_one_from_an_extended_curve_in": "r²SCAN", "relaxation_energy_eV": {"HSE06": 2.81, "DD-r²SCAN": 2.89, "HISS": 3.6, "r²SCAN": 1.65}, "phonon_energy_meV": {"HSE06": 84, "DD-r²SCAN": 83, "HISS": 92, "r²SCAN": 74}, "Huang_Rhys_factor": {"HSE06": 34.0, "DD-r²SCAN": 35.0, "HISS": 40.0, "r²SCAN": 22.0}}, {"charge": -3, "net_spin_μB": 1, "structure_in_HSE06": "A 7-fold site of Hf is empty.", "relaxation_is_a_rough_one_from_an_extended_curve_in": "HSE06, DD-r²SCAN, HISS and r²SCAN", "relaxation_energy_eV": {"HSE06": 4.57, "DD-r²SCAN": 4.86, "HISS": 5.16, "r²SCAN": 4.26}, "phonon_energy_meV": {"HSE06": 47, "DD-r²SCAN": 48, "HISS": 49, "r²SCAN": 46}, "Huang_Rhys_factor": {"HSE06": 94.0, "DD-r²SCAN": 99.0, "HISS": 100.0, "r²SCAN": 91.0}}], "electron_capture": {"reaction": "v_Hf(-2) + e⁻ → v_Hf(-3)", "centre": "repulsive", "energy_released_eV": {"HSE06": 3.9, "DD-r²SCAN": 4.56, "HISS": 4.29, "r²SCAN": 3.76}, "barrier_rests_on_an_extended_curve_in": "HSE06, DD-r²SCAN, HISS and r²SCAN", "barrier_on_the_curves_eV": {"HSE06": 0.05, "DD-r²SCAN": 0.01, "HISS": 0.08, "r²SCAN": 0.03}, "Marcus's_barrier_eV": {"HSE06": 0.0, "DD-r²SCAN": 0.03, "HISS": 0.0}, "no_cross_section": "No usable electron–phonon coupling was obtained."}, "hole_capture": {"reaction": "v_Hf(-3) + h⁺ → v_Hf(-2)", "centre": "attractive", "energy_released_eV": {"HSE06": 2.19, "DD-r²SCAN": 2.31, "HISS": 2.68, "r²SCAN": 1.18}, "barrier_rests_on_an_extended_curve_in": "r²SCAN", "Marcus's_barrier_eV": {"HSE06": 0.15, "DD-r²SCAN": 0.16, "HISS": 0.17}, "no_cross_section": "No usable electron–phonon coupling was obtained."}, "agreement_between_methods": {"the_level_lies": {"in the gap's lower half": "HSE06, DD-r²SCAN, HISS and r²SCAN"}, "the_lower_barrier_on_the_curves_is": {"the electron's": "HSE06, DD-r²SCAN, HISS and r²SCAN"}, "the_electron's_capture_is": {"not inverted": "HSE06, DD-r²SCAN, HISS and r²SCAN"}, "the_hole's_capture_is": {"not inverted": "HSE06, DD-r²SCAN, HISS and r²SCAN"}, "range_of_λ_among_the_hybrids_as_percent_of_its_mean": 17}, "atoms_in_HSE06": {"orbital_that_takes_the_carrier": "By Löwdin's projections at x = 0.44 and one k-point, which can make like atoms differ, it has 49% on O1 (mostly p) and 32% on O2 (mostly p), and 2% on the half of the atoms that is furthest from the defect.", "bonds_and_near_distances_that_change_most_Å_from_-2_to_-3": ["O2–O1 1.452 → 2.799", "Hf4–O1 3.210 → 2.112", "O5–O1 3.231 → 4.168", "O4–O1 3.863 → 4.533", "O1–O8 2.87 → 2.22", "O2–Hf2 2.783 → 3.166", "Hf1–O2 2.234 → 1.988", "O2–Hf3 2.121 → 1.926", "O2–O6 4.019 → 4.192", "O9–Hf3 2.184 → 2.296"], "shortest_distances_between_a_vacancy's_neighbours_Å": ["O–O 1.45 → 2.80 (2.72 in the perfect crystal)", "O–O 2.69 → 2.71 (2.52 in the perfect crystal)", "O–O 2.72 → 2.71 (2.54 in the perfect crystal)", "O–O 2.76 → 2.74 (2.54 in the perfect crystal)", "O–O 2.79 → 2.77 (2.52 in the perfect crystal)", "O–O 2.87 → 2.87 (2.65 in the perfect crystal)"], "columns": "atom | place at x = 0, in Å from the defect's middle | move to x = 1, in Å | moments at x = 0 and 1, in μB | Bader charges likewise", "nearest_atoms": ["O1 | 0.04 1.45 -0.85 | -0.88 0.53 0.20 | 0.00 0.77 | -0.66 -0.83", "O2 | 1.48 1.22 -0.89 | 0.33 -0.12 0.05 | 0.00 0.01 | -0.80 -1.30", "O3 | -1.53 -1.02 1.30 | 0.00 0.01 0.01 | 0.00 0.00 | -1.32 -1.33", "O4 | 1.30 -1.45 1.36 | 0.00 -0.02 0.00 | 0.00 0.00 | -1.34 -1.34", "O5 | 1.22 -1.51 -1.39 | 0.02 -0.04 0.01 | 0.00 0.00 | -1.35 -1.36", "O6 | -1.73 -1.16 -1.40 | 0.02 0.04 0.01 | 0.00 0.00 | -1.33 -1.34", "O7 | 0.53 0.96 2.28 | -0.01 0.00 -0.01 | 0.00 0.00 | -1.30 -1.31", "Hf1 | 2.21 -0.08 -2.56 | 0.01 0.07 0.11 | 0.00 0.00 | 2.78 2.77", "Hf2 | -0.21 2.65 -2.57 | -0.08 0.04 -0.01 | 0.00 0.01 | 2.76 2.76", "Hf3 | 2.62 2.75 0.02 | -0.02 -0.11 -0.03 | 0.00 0.00 | 2.77 2.74", "Hf4 | -2.74 2.72 0.11 | 0.04 -0.04 -0.04 | 0.00 0.01 | 2.74 2.76", "O8 | -1.57 3.79 -1.24 | -0.01 0.20 -0.01 | 0.00 0.15 | -1.41 -1.32", "O9 | 3.84 4.07 1.26 | 0.01 0.00 0.01 | 0.00 0.00 | -1.40 -1.41"]}, "curves_in_HSE06": {"columns": "x | Q in u½Å | the cell's energy in eV above its own minimum, of v_Hf(-2) | of v_Hf(-3). Brackets mark a point that the curve leaves out, as one charge's electrons are changing their state there or before it, and a dash one that wasn't obtained.", "points": ["-0.25 | -1.44 | 2.660 | –", "-0.20 | -1.14 | 1.449 | –", "-0.14 | -0.81 | 0.633 | –", "-0.09 | -0.54 | 0.252 | (4.492)", "0.00 | 0.00 | 0.000 | (3.979)", "0.11 | 0.64 | 0.223 | 3.099", "0.22 | 1.28 | 0.703 | 2.181", "0.33 | 1.93 | 1.255 | 1.535", "0.44 | 2.57 | 1.771 | 1.113", "0.56 | 3.21 | 2.180 | 0.827", "0.67 | 3.85 | 2.403 | 0.588", "0.78 | 4.50 | 2.485 | 0.314", "0.89 | 5.14 | 2.497 | 0.090", "1.00 | 5.78 | 2.514 | 0.000", "1.14 | 6.61 | (2.725) | 0.207", "1.24 | 7.15 | (3.120) | 0.647", "1.33 | 7.69 | (3.867) | 1.456", "1.42 | 8.18 | (5.019) | 2.665"]}, "host_crystal": {"primitive_cell_Å": ["0.0000 5.0301 0.0000", "0.0000 0.0000 5.0588", "5.2461 0.0000 0.0000"], "supercell_matrix": [[-2, 1, -1], [1, -2, -1], [-1, -2, 1]], "nearest_image_Å": 12.4, "means_over_directions_in_r²SCAN": {"optical_permittivity": 4.71, "static_permittivity": 21.6, "mean_longitudinal_optical_phonon_meV": 81}, "masses_of_one_band_and_valley_in_HSE06": {"electron": {"density_of_states": 1.9, "harmonic_mean": 1.8}, "hole": {"density_of_states": 3.5, "harmonic_mean": 1.9}}}, "notes_on_the_results": {"notes_with_values_in_HSE06_unless_they_name_another_method": ["At the other charge's structure v_Hf(-2) has a lower electronic state than the one whose values are given: by 0.96 eV in HSE06 (net spin 0 μB), 1.21 eV in DD-r²SCAN (net spin 2 μB) and 1.52 eV in HISS (net spin 2 μB).", "This v_Hf(-3) lies 0.06 eV above the lowest that was found at that charge, and so is metastable. The level between the two charges' lowest states is at 2.12 eV from the valence band's edge.", "v_Hf(-3) is never the lowest charge (a negative U), by at least 0.12 eV: -2 and -4 are equal at 2.00 eV from the valence band's edge.", "In HSE06, DD-r²SCAN and HISS an atom moves by over 0.6 Å, so one straight vibration describes the change only roughly.", "In r²SCAN a curve has a hump between the minima, so the straight line is a poor path, and its barriers, phonon energies and cross-sections may be far off."]}, "run_times": ["HSE06 relaxation and search for lower electronic states in our DFT code, 4 runs (143 atoms): 30 to 80 s each on one H200.", "HSE06 in our DFT code: both charges' relaxations, the points of both curves, and the searches for lower electronic states (143 atoms): 372 s on one H200.", "HSE06 relaxation of the perfect supercell, and band edges in the primitive cell, in our DFT code (144 atoms): 20 s on one H200.", "HSE06 electron–phonon couplings with the band edges in our DFT code (143 atoms): 83 s on one H200.", "DD-r²SCAN in our DFT code: both charges' relaxations, the points of both curves, and the searches for lower electronic states (143 atoms): 458 s on one H200.", "DD-r²SCAN relaxation of the perfect supercell, and band edges in the primitive cell, in our DFT code (144 atoms): 23 s on one H200.", "HISS in our DFT code: both charges' relaxations, the points of both curves, and the searches for lower electronic states (143 atoms): 455 s on one H200.", "HISS relaxation of the perfect supercell, and band edges in the primitive cell, in our DFT code (144 atoms): 46 s on one H200.", "r²SCAN in our DFT code: both charges' relaxations, the points of both curves, and the searches for lower electronic states (143 atoms): 1,531 s on 32 vCPUs (Intel Xeon).", "r²SCAN relaxation of the perfect supercell, and band edges in the primitive cell, in our DFT code (144 atoms): 34 s on 32 vCPUs (AMD EPYC)."]}